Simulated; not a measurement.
{"formula": "LiPaTiO5", "space_group": "C2/c", "property": "spin–orbit splittings at the band edges", "method": {"name": "r²SCAN with spin–orbit coupling", "program": "dft", "known_error": "In our tests on 11 semiconductors with no atom heavier than tellurium, r²SCAN's split-off energies were typically 5% under the measured ones (in Carrier and Wei, arXiv:cond-mat/0403409), while its gaps are usually too narrow, and its spin splittings have had only one test against measurement (Sakano et al., arXiv:1205.3005)."}, "notes": ["The bands, and so the gap, were made self-consistent with spin–orbit coupling, with no atom moved.", "The crystal has an inversion, which with time reversal keeps every level twofold, so no band's spins are split.", "Coordinates of k are in the reciprocal axes of the conventional cell.", "The remaining notes are on the crystal's structure and ground state.", "Few compounds of Pa have been made, so a missing competing phase is likelier than usual.", "Where empty 5f levels set the gap, that in r²SCAN can be far narrower than a hybrid functional's, and we haven't tested it against measurement.", "With spin–orbit coupling a gap in r²SCAN is usually too narrow, so it needn't be nearer the real one than the gap without."], "structure": {"cell": {"a": 6.267, "b": 10.215, "c": 7.841, "beta": 112.36}, "sites": [["Li", "4e", 0, 0.0259, 0.25], ["Pa", "4c", 0.25, 0.25, 0], ["Ti", "4e", 0, 0.4663, 0.25], ["O", "4e", 0, 0.8341, 0.25], ["O", "8f", -0.0001, 0.3587, 0.0664], ["O", "8f", 0.2418, 0.0714, 0.1611]], "relaxed_in": "r²SCAN", "starting_structure": "a calculated one from the Alexandria database"}, "values": {"r²SCAN_gap_without_the_coupling_eV": 3.66, "r²SCAN_gap_with_the_coupling_eV": 3.37, "valence_top_at": "zone-boundary point k = (0, 1, 0)", "conduction_bottom_at": "zone-boundary point k = (0, 1, 0)", "valence_spin_splitting_meV": 0, "valence_spin_splitting_coefficient_α_eV_Å": 0, "conduction_spin_splitting_meV": 0, "conduction_spin_splitting_coefficient_α_eV_Å": 0}, "ground_state": {"method": "r²SCAN", "program": "dft", "energy_above_hull_meV_per_atom": 106, "magnetic_order": "none"}, "notes_on_the_results": {"notes": ["Without the coupling, the conduction edge at the zone-boundary point k = (0, 1, 0) has three levels within 242 meV. With it, the second pair of levels there lies 127 meV higher than the first, and the third 377 meV higher. The closest fit to one threefold level has a split-off energy of 267 meV, with the reverse of the coupling's sign in p orbitals. That doesn't count as a value, since they may be unrelated f levels of Pa.", "Without the coupling, the valence edge isn't a threefold level that lies clear of the other bands, so it gets no split-off energy."]}, "run_times": {"this_property": ["r²SCAN+SOC single point with band energies (16 atoms, 45 k-points, with a search for the band edges over many further k-points): 23 s on 16 vCPUs (Intel Xeon)."]}}